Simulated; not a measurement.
{"formula": "CoTi3Te6", "space_group": "R-3", "property": "Bader charges", "method": {"name": "r²SCAN, with Bader's analysis of the density", "program": "our DFT code", "known_error": "In our tests on over 100 crystals, our DFT code's and VASP's mean charges of an element differed by 0.01 e in the median, and by about 0.3 e at most, in perchlorates, where our DFT code's match a calculation with all the electrons."}, "notes": ["A Bader charge is not an oxidation state: in a salt it's usually smaller, and in an alloy it also counts how the atoms share the space.", "Our own script averages the atoms' charges, and gives any maximum of the density on a bond between two like atoms of a non-metal or metalloid to those atoms.", "Electrons between the atoms, as in an electride, count as an atom's unless the density has a maximum there.", "The values leave out spin–orbit coupling.", "The remaining notes are on the crystal's structure and ground state.", "r²SCAN can give a metal moments that are too large, or that the real one lacks, and can choose the wrong order.", "r²SCAN puts the magnetic metals Cr, Fe and Co too low in energy beside many of their compounds, so this crystal's energy above the hull may be too high."], "caution": "The crystal's structure or ground state is in some doubt; see the notes after the results.", "structure": {"cell": {"a": 6.688, "c": 19.173}, "sites": [["Co", "3a", 0, 0, 0], ["Ti", "3b", 0, 0, 0.5], ["Ti", "6c", 0, 0, 0.164], ["Te", "18f", 0.0046, 0.3343, 0.413]], "relaxed_in": "r²SCAN", "starting_structure": "a guess, made by putting other elements into a known structure and scaling its cell"}, "values": {"mean_charges_e": {"Co": 0.41, "Ti": 1.46, "Te": -0.8}, "mean_basin_volumes_Å3": {"Co": 13.1, "Ti": 11.2, "Te": 33.5}}, "ground_state": {"method": "r²SCAN", "program": "our DFT code", "energy_above_hull_meV_per_atom": 51, "magnetic_order": "ferrimagnetic"}, "notes_on_the_results": {"notes": ["The remaining notes are on the crystal's structure and ground state.", "In its magnetic order, a distortion shifts atoms by up to 0.03 Å, which is averaged out in the structure that is given."]}, "run_times": {"this_property": ["Our DFT code, r²SCAN single point with Bader charges (20 atoms, 256 k-points, spin-polarised): 5.8 min on 16 vCPUs (AMD EPYC)."]}}